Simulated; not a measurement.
{"formula": "NaBaFe2F9", "space_group": "P2_1/c", "property": "magnetic ordering temperature, exchange couplings and magnons", "method": {"name": "r²SCAN+U (U = 2.5 eV on Fe) fit to collinear orders' energies, with a classical Monte Carlo", "program": "The DFT code and UppASD 6.0.2", "known_error": "On oxides and fluorides with a U it was mostly too low, and came within a quarter of the measured ordering temperature for 7 of 9 in our first test but only 1 of 11 in a second, where it gave 0.1 to 2 times the measured one, and it was far too high for a ferromagnetic iodide."}, "notes": ["These values belong to the calculated collinear order, which may well not be the real one, and another order would have others.", "The couplings are from the energies of collinear orders, with the relaxed crystal held. 23 runs were made, in cells of up to 104 atoms. The k-meshes have 8 to 16 points.", "The Curie–Weiss temperature is much rougher than an ordering temperature, and can have the wrong sign where couplings compete.", "A coupling's neighbours are the number of such pairs that an atom of its first site has, on average.", "With the same couplings, quantum spins S would have mean-field and Curie–Weiss temperatures (S + 1)/S times as large as these classical ones.", "With a U the couplings and magnons may still be too strong. Classical spins order too low, which can hide that in the temperature.", "An element's sites are numbered as they come in the structure.", "The remaining notes are on the crystal's structure and ground state.", "In our tests on five chlorides and bromides, the gap in r²SCAN with a U was up to 1.5 eV too narrow. We have tested no fluoride, whose gap may be several eV too narrow.", "r²SCAN+U can choose the wrong magnetic order, or give one to a crystal that really has none."], "caution": "Some of these results are doubtful; see the notes after them.", "values": {"neel_temperature_K": 19, "mean_field_temperature_K": 162, "curie_weiss_temperature_K": -167, "model_keeps_the_order": null, "magnon_bandwidth_meV": null, "mean_spins_with_what_they_induce_μB": {"Fe1": 5.0, "Fe2": 5.0}, "chief_couplings": [{"pair": "Fe1–Fe2", "distance_Å": 3.68, "neighbours": 1, "spins": "opposed", "J_meV": -11.4}, {"pair": "Fe1–Fe2", "distance_Å": 3.71, "neighbours": 1, "spins": "opposed", "J_meV": -14.0}, {"pair": "Fe1–Fe2", "distance_Å": 3.73, "neighbours": 1, "spins": "opposed", "J_meV": -16.9}, {"pair": "Fe1–Fe2", "distance_Å": 5.32, "neighbours": 1, "spins": "parallel", "J_meV": 0.13}, {"pair": "Fe1–Fe1", "distance_Å": 5.42, "neighbours": 1, "spins": "parallel", "J_meV": -0.4}, {"pair": "Fe1–Fe1", "distance_Å": 6.29, "neighbours": 2, "spins": "opposed", "J_meV": -0.15}, {"pair": "Fe2–Fe2", "distance_Å": 5.46, "neighbours": 2, "spins": "parallel", "J_meV": -0.38}, {"pair": "Fe2–Fe2", "distance_Å": 5.59, "neighbours": 1, "spins": "parallel", "J_meV": -0.34}]}, "structure": {"cell": {"a": 5.458, "b": 17.478, "c": 8.951, "beta": 125.17}, "sites": [["Na", "4e", 0.0302, 0.0383, 0.2946], ["Ba", "4e", 0.1559, 0.7138, 0.9358], ["Fe", "4e", 0.3132, 0.1236, 0.0915], ["Fe", "4e", 0.49, 0.5811, 0.7329], ["F", "4e", 0.0867, 0.5764, 0.4984], ["F", "4e", 0.1123, 0.0825, 0.5525], ["F", "4e", 0.1147, 0.208, 0.9322], ["F", "4e", 0.2859, 0.1644, 0.2783], ["F", "4e", 0.2988, 0.6652, 0.2988], ["F", "4e", 0.3249, 0.0683, 0.9042], ["F", "4e", 0.3118, 0.5792, 0.8609], ["F", "4e", 0.4915, 0.1889, 0.7805], ["F", "4e", 0.4979, 0.0314, 0.2414]], "relaxed_in": "r²SCAN+U (U = 2.5 eV on Fe)", "starting_structure": "a measured one from the Crystallography Open Database"}, "ground_state": {"method": "r²SCAN+U", "program": "dft", "energy_above_hull_meV_per_atom": 0, "magnetic_order": "antiferromagnetic"}, "notes_on_the_results": {"notes": ["They are fitted to E = −Σ J e·e over pairs of unit vectors, so a positive J favours parallel spins. There are 16 couplings, out to 6.4 Å, which take in those of longer bonds. Of the couplings, 8 are too small to tell from none, and taken as none. The fit has no separate term for one bond within that reach, at 6.42 Å, so its coupling is either missing or taken in by others. The fit misses the energies by 0.09 meV per spin, where those energies span 43 meV per spin.", "All of one atom's couplings add up to: Fe1 +42.3, Fe2 +41.3 meV. In such a sum each counts as positive where it favours this order. In the model, parallel spins lie 42 meV per spin above this order, with the structure held.", "Cooled in UppASD, the model ends in a spiral or canted state, 0.06 meV per spin below this order. That gain is 0.3% of the cooled state's energy. In that state the Fe2–Fe2 pairs at 5.59 Å that are parallel in this order have a mean cosine of −0.66, and the Fe1–Fe1 pairs at 6.29 Å that are opposed in this order have a mean cosine of −0.42. The gain is under twice what the fit misses its own energies by, so it doesn't show which state is really lower.", "In a classical Monte Carlo (UppASD) the cooled state orders at 19 K, against 162 K in mean field. That state isn't the collinear order that was calculated, but is nearly level with it and has no net moment either, so its temperatures are taken for the crystal's. In one direction its order has next to no stiffness, since its layers or chains are hardly coupled or since couplings cancel, and a lone layer or chain of such spins never quite orders. So the Monte Carlo's figure is only an estimate: the temperature at which the order spreads across the finite sample that was simulated, or across one of its layers. Whether and where the real crystal orders would depend on its anisotropy and on quantum fluctuations, which are left out."]}, "run_times": {"this_property": ["r²SCAN+U single point, 23 runs (spin-polarised): from 16 s to 62 s (both of those: 52 atoms, 16 k-points) on 16 vCPUs, summing to 13 min.", "UppASD, classical Heisenberg Monte Carlo temperature scan with the model's ground state (8 spins and 28 couplings per cell, supercells of some thousands of spins): 96 s on 16 vCPUs (AMD EPYC).", "Together these used 3.8 vCPU-hours."]}}